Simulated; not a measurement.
{"formula": "Au6In2Si", "space_group": "R-3m", "property": "Mössbauer parameters", "of": {"nucleus": "197Au"}, "method": {"name": "r²SCAN", "program": "dft", "known_error": "Those of linear gold(I) were 11 to 38% too small, and those of square-planar gold(III) up to 1.9 mm/s off, most of all where the measured one is near zero."}, "notes": ["Spin–orbit coupling is left out, which can move the gradients at and beside Au and In. In our tests it moved some heavy elements' by next to nothing, and Bi's in Bi₂Se₃ by over half."], "structure": {"cell": {"a": 6.888, "c": 12.751}, "sites": [["Au", "18h", 0.141, 0.859, 0.5915], ["In", "6c", 0, 0, 0.2234], ["Si", "3a", 0, 0, 0]], "relaxed_in": "r²SCAN", "starting_structure": "a calculated one from the Alexandria database"}, "values": {"sites": {"Au": {"isomer_shift_mm_per_s": null, "quadrupole_splitting_mm_per_s": -1.11, "Vzz_1e21_V_per_m2": -9.89, "asymmetry": 0.58, "Vzz_axis": "towards a neighbouring Si"}}}, "ground_state": {"method": "r²SCAN", "program": "dft", "energy_above_hull_meV_per_atom": 50, "magnetic_order": "none"}, "notes_on_the_results": {"notes": ["The parameters are for atoms at rest. Velocities are for the γ ray of 77.3 keV. The splitting has the sign of eQVzz, for the ground level's tabulated quadrupole moment Q of +547 mb (Stone, IAEA, INDC(NDS)-0833, 2021).", "At Au the isomer shift comes out as +1.76 mm/s.", "By Löwdin's projections in the DFT code, Au's d orbitals hold 9.68 electrons, and dxy + dx²−y² − (dxz + dyz)/2 − dz² is +0.07, with z along the axis of Vzz. These counts move charge from anions to cations, so they compare only between sites with like neighbours, and to about 0.03 electron. A positive imbalance makes Vzz more positive, but uneven p orbitals, which aren't counted, often outweigh it.", "The isomer shift is against a source in Pt, from the density at the nucleus by a straight line that is fitted to the measured shifts of 12 sites. It misses those by nearly a fifth of their range, so the shift isn't given as a value."]}, "run_times": {"this_property": ["r²SCAN single point with electric field gradients (9 atoms, 14×14×14 k-mesh): 2.4 min on 4 vCPUs (Intel Xeon).", "r²SCAN single point with electric field gradients on a coarser k-mesh as a check (9 atoms, 11×11×11 k-mesh): 61 s on 4 vCPUs (Intel Xeon).", "r²SCAN single point (9 atoms, 676 k-points): 25 s on 4 vCPUs (AMD EPYC).", "Together these used 15 vCPU-minutes."]}}